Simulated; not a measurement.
{"formula": "MgSb2O6", "space_group": "P4_2/mnm", "property": "lattice thermal conductivity", "of": {"temperature_K": 600}, "method": {"name": "the phonons' Boltzmann equation with three-phonon, four-phonon and isotope scattering, and wave-like tunnelling between branches, on forces from r²SCAN", "program": "The DFT code, phono3py 4.13 and FourPhonon 1.3, with our own scripts for the force constants", "known_error": "In our test of r²SCAN near 300 K on 44 crystals that are bonded in three dimensions, it lay typically 13% above single crystals' measured values and 50% above polycrystals', and one in ten was off by a factor of 2."}, "notes": ["The crystal is taken as perfectly ordered, and any mixing of its elements on one kind of site, as in a solid solution, would usually lower the conductivity, and greatly if their masses differ widely.", "The conductivity is a mean over directions, for the perfect lattice as it is at 0 K, whether or not that survives to this temperature.", "The force constants were fitted to the forces in 66 randomly displaced supercells, with Born charges found by perturbation theory with r²SCAN.", "The strongest bonds set the cubic forces' share, which says little of a loosely held atom.", "The carriers' medians are weighted by the heat that each mode carries, and that of the free path needn't be the product of the other two. These medians follow whichever modes still carry the heat, so more scattering can raise them.", "Branches are counted from the lowest at each wavevector.", "The phonons' mesh has 405 wavevectors, and a listed mode's share of the heat is that of all its equivalent wavevectors together. The modes nearest Γ also stand for the longer waves that the mesh misses, so their shares, and those of the lowest frequencies, depend on the mesh.", "Tunnelling between branches is in the conductivity, and is left out of the shares of the heat and of the medians.", "The grains' walls are taken to scatter every phonon. The values by axis within one grain have the bulk crystal's tunnelling.", "An element's sites are numbered in the order in which the structure lists them.", "Wavevectors q are in the reciprocal axes of the conventional cell.", "The values leave out spin–orbit coupling.", "The remaining notes are on the crystal's structure and ground state.", "The gap in r²SCAN is typically 20 to 30% too narrow, by our tests."], "values": {"conductivity_W_per_m_K": 12, "conductivity_by_axis_W_per_m_K": {"a": 12, "b": 12, "c": 14}, "isotopically_pure_conductivity_W_per_m_K": 13, "conductivity_in_100_nm_grains_W_per_m_K": 7.9, "conductivity_by_axis_within_one_100_nm_grain_W_per_m_K": {"a": 7.8, "b": 7.8, "c": 8.1}, "frequency_below_which_heat_is_carried_in_100_nm_grains_cm-1": {"50%": 113, "90%": 294}, "percent_of_heat_by_the_lowest_three_branches_in_100_nm_grains": 60, "lattice_thermal_diffusivity_mm2_per_s": 3.7, "isochoric_heat_capacity_MJ_per_m3_K": 3.35, "heat_carriers": {"median_free_path_nm": 43, "median_speed_km_per_s": 4.0, "median_lifetime_ps": 10, "percent_of_heat_capacity_that_carries_half_the_heat": 0.92}, "frequency_below_which_heat_is_carried_cm-1": {"50%": 87, "90%": 228}, "percent_of_heat_by_frequency_cm-1": {"0 to 50": 19, "50 to 100": 38, "100 to 150": 24, "150 to 200": 6, "200 to 250": 3, "250 to 300": 3, "300 to 350": 2, "over 350": 4}, "percent_of_heat_by_branch": {"1": 32, "2": 19, "3": 21, "4": 4, "5": 6, "6": 1, "7 to 54": 16}, "modes_that_carry_the_most_heat": [{"branch": 3, "at": "q = (0, 0, 1/5)", "equivalent_wavevectors": 2, "frequency_cm-1": 59, "speed_km_per_s": 8.0, "lifetime_ps": 53, "percent_of_heat": 4.8}, {"branch": 3, "at": "q = (1/9, 0, 1/5)", "equivalent_wavevectors": 8, "frequency_cm-1": 78, "speed_km_per_s": 7.2, "lifetime_ps": 15, "percent_of_heat": 4.3}, {"branch": 1, "at": "q = (1/9, 0, 0)", "equivalent_wavevectors": 4, "frequency_cm-1": 33, "speed_km_per_s": 4.1, "lifetime_ps": 72, "percent_of_heat": 4.0}, {"branch": 1, "at": "q = (1/9, 0, 1/5)", "equivalent_wavevectors": 8, "frequency_cm-1": 44, "speed_km_per_s": 4.0, "lifetime_ps": 42, "percent_of_heat": 3.6}, {"branch": 3, "at": "q = (1/9, 0, 0)", "equivalent_wavevectors": 4, "frequency_cm-1": 51, "speed_km_per_s": 6.4, "lifetime_ps": 26, "percent_of_heat": 3.5}, {"branch": 1, "at": "q = (1/9, 1/9, 1/5)", "equivalent_wavevectors": 8, "frequency_cm-1": 44, "speed_km_per_s": 3.5, "lifetime_ps": 39, "percent_of_heat": 2.4}, {"branch": 1, "at": "q = (0, 0, 1/5)", "equivalent_wavevectors": 2, "frequency_cm-1": 31, "speed_km_per_s": 4.2, "lifetime_ps": 88, "percent_of_heat": 2.2}, {"branch": 2, "at": "q = (0, 0, 1/5)", "equivalent_wavevectors": 2, "frequency_cm-1": 31, "speed_km_per_s": 4.2, "lifetime_ps": 88, "percent_of_heat": 2.2}], "heat_capacity_weighted_anharmonic_linewidth_percent_of_frequency": 1.7, "cubic_forces_at_classical_thermal_displacements_percent_of_harmonic": 19, "four_phonon_percent_of_heat_carrying_phonons_scattering": 6, "tunnelling_percent_of_conductivity": 4}, "structure": {"cell": {"a": 4.668, "c": 9.264}, "sites": [["Mg", "2a", 0, 0, 0], ["Sb", "4e", 0, 0, 0.3323], ["O", "4f", 0.3101, 0.3101, 0], ["O", "8j", 0.3016, 0.3016, 0.328]], "relaxed_in": "r²SCAN", "starting_structure": "a measured one from the Crystallography Open Database"}, "ground_state": {"method": "r²SCAN", "program": "dft", "energy_above_hull_meV_per_atom": 0, "magnetic_order": "none"}, "notes_on_the_results": {"notes": ["The conductivity would be 6% higher without four-phonon scattering, and unchanged in the relaxation-time approximation.", "Our own correction for the longest sound waves, which phono3py's mesh samples poorly, gives 14% of the conductivity.", "Tunnelling isn't calculated again for the mean values without four-phonon scattering, with one isotope of each element and in grains, but is held at 0.46 W/(m K).", "By the fitted force constants, the lowest optical mode at Γ is 114 cm⁻¹, moving the atoms mostly perpendicular to c, with 89% of its kinetic energy on Sb and 11% on O; and the lowest mode of the waves that double the cell, at Z, is 72 cm⁻¹, moving the atoms mostly perpendicular to c, with 72% of its kinetic energy on Sb and 22% on O (16% on O2).", "A separate calculation of its harmonic spectrum, by frozen waves, found no imaginary mode at its own wavevectors."]}, "run_times": {"this_property": ["Drawing of randomly displaced supercells: 2 s on 4 vCPUs (AMD EPYC).", "r²SCAN single point, 20 runs: from 21 s (54 atoms, 6 k-points) to 37 s (54 atoms, 2×2×2 k-mesh) on 4 vCPUs (AMD EPYC), summing to 10 min.", "r²SCAN single point, 50 runs: from 9 s (72 atoms, 6 k-points) to 30 s (90 atoms, 8 k-points) on 16 vCPUs (AMD EPYC), summing to 13 min.", "r²SCAN DFPT permittivity and Born charges with their ground state (18 atoms, 64 k-points, further k-points of its own for the field's response): 65 s on 4 vCPUs (Intel Xeon 6975P-C).", "phono3py and FourPhonon, phonon Boltzmann transport with three-phonon scattering and randomly sampled four-phonon processes, after a fit of force constants to given forces (18 atoms, 405 three-phonon q-points): 2.6 min on 16 vCPUs (AMD EPYC).", "Together these used 5.0 vCPU-hours."]}}